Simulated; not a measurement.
{"formula": "ZnSeF", "space_group": "C2", "property": "electric field gradients and quadrupole couplings", "method": {"name": "r²SCAN", "program": "dft", "known_error": "In our tests on 74 crystals, 83 quadrupole couplings of various elements lay typically 10% from the measured ones, and within 25% four times in five, though small ones can be far off."}, "notes": ["The gradients are for atoms at rest. Vzz is the tensor's principal value of largest size. A coupling is the size of eQVzz/h, for the isotope's tabulated quadrupole moment Q (Stone, IAEA, INDC(NDS)-0833, 2021). A site's number counts its element's sites in the structure's order.", "The remaining notes are on the crystal's structure and ground state.", "The gap in r²SCAN is typically 20 to 30% too narrow, by our tests."], "values": {"sites": {"Zn": {"Vzz_1e21_V_per_m2": -2.68, "asymmetry": 0.71, "Vzz_axis": "at 89° to its shortest bond (to F)", "isotope": "67Zn", "quadrupole_coupling_size_MHz": 7.91, "highest_NQR_line_MHz": 2.19}, "Se": {"Vzz_1e21_V_per_m2": 52.4, "asymmetry": 0.13}, "F1": {"Vzz_1e21_V_per_m2": 10.0, "asymmetry": 0.41}, "F2": {"Vzz_1e21_V_per_m2": 8.03, "asymmetry": 0.65}}}, "structure": {"cell": {"a": 8.45, "b": 6.36, "c": 5.956, "beta": 127.99}, "sites": [["Zn", "4c", 0.1335, 0, 0.3747], ["Se", "4c", 0.0276, 0.6367, 0.3248], ["F", "2a", 0, 0.1161, 0], ["F", "2b", 0, 0.1477, 0.5]], "relaxed_in": "r²SCAN", "starting_structure": "a calculated one from the Alexandria database"}, "ground_state": {"method": "r²SCAN", "program": "dft", "energy_above_hull_meV_per_atom": 117, "magnetic_order": "none"}, "run_times": {"this_property": ["r²SCAN single point with electric field gradients (6 atoms, 7×7×7 k-mesh): 18 s on 4 vCPUs (AMD EPYC)."]}}